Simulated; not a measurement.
{"formula": "La2YZnTe5", "space_group": "Cmc2_1", "property": "electric field gradients and quadrupole couplings", "method": {"name": "r²SCAN+rVV10", "program": "dft", "known_error": "In our tests on 74 crystals, 83 quadrupole couplings of various elements lay typically 10% from the measured ones, and within 25% four times in five, though small ones can be far off."}, "notes": ["The gradients are for atoms at rest. Vzz is the tensor's principal value of largest size. A coupling is the size of eQVzz/h, for the isotope's tabulated quadrupole moment Q (Stone, IAEA, INDC(NDS)-0833, 2021). A site's number counts its element's sites in the structure's order.", "Spin–orbit coupling is left out, which can move the gradients at and beside Te. In our tests it moved some heavy elements' by next to nothing, and Bi's in Bi₂Se₃ by over half."], "caution": "Some of these results are doubtful; see the notes after them.", "values": {"sites": {"La1": {"Vzz_1e21_V_per_m2": -3.49, "asymmetry": 0.9, "Vzz_axis": "along a", "isotope": "139La", "quadrupole_coupling_size_MHz": 17.4, "highest_NQR_line_MHz": 3.4}, "La2": {"Vzz_1e21_V_per_m2": 6.6, "asymmetry": 0.96, "Vzz_axis": "at 88° to its shortest bond (to Te)", "isotope": "139La", "quadrupole_coupling_size_MHz": 32.9, "highest_NQR_line_MHz": 6.35}, "Y": {"Vzz_1e21_V_per_m2": -0.91, "asymmetry": 0.29}, "Zn": {"Vzz_1e21_V_per_m2": 3.35, "asymmetry": 0.37, "isotope": "67Zn", "quadrupole_coupling_size_MHz": 9.89, "highest_NQR_line_MHz": 2.89}, "Te1": {"Vzz_1e21_V_per_m2": -17.4, "asymmetry": 0.96}, "Te2": {"Vzz_1e21_V_per_m2": -4.02, "asymmetry": 0.52}, "Te3": {"Vzz_1e21_V_per_m2": 15.0, "asymmetry": 0.04}, "Te4": {"Vzz_1e21_V_per_m2": -6.67, "asymmetry": 0.6}, "Te5": {"Vzz_1e21_V_per_m2": 9.6, "asymmetry": 0.24}}}, "structure": {"cell": {"a": 4.327, "b": 18.82, "c": 13.49}, "sites": [["La", "4a", 0, 0.1225, 0], ["La", "4a", 0, 0.1189, 0.351], ["Y", "4a", 0, 0.1843, 0.6675], ["Zn", "4a", 0, 0.4447, 0.2653], ["Te", "4a", 0, 0.0218, 0.6666], ["Te", "4a", 0, 0.3026, 0.0076], ["Te", "4a", 0, 0.3087, 0.3324], ["Te", "4a", 0, 0.3463, 0.6759], ["Te", "4a", 0, 0.4968, 0.9385]], "relaxed_in": "r²SCAN+rVV10", "starting_structure": "a calculated one from the Alexandria database"}, "ground_state": {"method": "r²SCAN+rVV10", "program": "dft", "energy_above_hull_meV_per_atom": 58, "magnetic_order": "none"}, "notes_on_the_results": {"notes": ["At Y, Zn, Te1, Te2, Te3, Te4 and Te5, a coarser mesh of k-points may change the gradient by up to a quarter, or by 0.04 × 10²¹ V/m² where it is small.", "Where the asymmetry is near 1, Vzz's sign and axis say little.", "The remaining notes are on the crystal's structure and ground state.", "The crystal's relaxation moved far from the starting structure."]}, "run_times": {"this_property": ["r²SCAN+rVV10 single point with electric field gradients, 2 runs (18 atoms): 65 s (180 k-points) and 95 s (432 k-points) on 16 vCPUs (Intel Xeon)."]}}